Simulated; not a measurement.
{"formula": "Cs2PdI6", "space_group": "I4/mmm", "property": "spin–orbit splittings at the band edges", "method": {"name": "r²SCAN with spin–orbit coupling", "program": "dft", "known_error": "In our tests on 11 semiconductors with no atom heavier than tellurium, r²SCAN's split-off energies were typically 5% under the measured ones (in Carrier and Wei, arXiv:cond-mat/0403409), while its gaps are usually too narrow, and its spin splittings have had only one test against measurement (Sakano et al., arXiv:1205.3005)."}, "notes": ["The bands, and so the gap, were made self-consistent with spin–orbit coupling, with no atom moved.", "The crystal has an inversion, which with time reversal keeps every level twofold, so no band's spins are split.", "Coordinates of k are in the reciprocal axes of the conventional cell.", "The remaining notes are on the crystal's structure and ground state.", "A real form can lie above another if it is made at high pressure or temperature. DFT can also misrank two forms, as r²SCAN puts rutile above anatase, and hcp Co above bcc.", "With spin–orbit coupling a gap in r²SCAN+rVV10 is usually too narrow, so it needn't be nearer the real one than the gap without."], "caution": "The crystal's structure or ground state is in some doubt; see the notes after the results.", "values": {"r²SCAN_gap_without_the_coupling_eV": 0.46, "r²SCAN_gap_with_the_coupling_eV": 0.29, "valence_top_at": "Γ", "conduction_bottom_at": "zone-boundary point k = (0, 0, 1)", "valence_spin_splitting_meV": 0, "valence_spin_splitting_coefficient_α_eV_Å": 0, "conduction_spin_splitting_meV": 0, "conduction_spin_splitting_coefficient_α_eV_Å": 0}, "structure": {"cell": {"a": 8.949, "c": 9.039}, "sites": [["Cs", "4d", 0, 0.5, 0.25], ["Pd", "2a", 0, 0, 0], ["I", "4e", 0, 0, 0.3397], ["I", "8h", 0.2094, 0.2094, 0]], "relaxed_in": "r²SCAN+rVV10", "starting_structure": "a measured one from the Crystallography Open Database"}, "ground_state": {"method": "r²SCAN+rVV10", "program": "dft", "energy_above_hull_meV_per_atom": 16, "magnetic_order": "none"}, "notes_on_the_results": {"notes": ["Without the coupling, neither edge is a threefold level that lies clear of the other bands, so no split-off energy is given.", "The remaining notes are on the crystal's structure and ground state.", "The crystal lies 16 meV per atom above another structure of this formula, a measured one (COD 4300059) in space group Fm-3m.", "In r²SCAN+rVV10, a gap as narrow as this crystal's is often half the real one, or less."]}, "run_times": {"this_property": ["r²SCAN single point, 2 runs (9 atoms): 7 s (3×3×3 k-mesh) and 15 s (5×5×5 k-mesh) on 4 vCPUs (AMD EPYC).", "r²SCAN single point with band energies, 2 runs (9 atoms, 4×4×4 k-mesh): 14 s (bands at 25 k-points) and 28 s (bands at 60 k-points) on 4 vCPUs (AMD EPYC).", "r²SCAN+SOC single point with band energies (9 atoms, 45 k-points, with a search for the band edges over many further k-points): 15 s on 16 vCPUs (AMD EPYC).", "Together these used 8.3 vCPU-minutes."]}}